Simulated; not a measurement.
{"formula": "Mo3Te2S4", "space_group": "P3m1", "property": "Seebeck coefficient against doping and temperature", "of": {"carriers": "electrons"}, "method": {"name": "Boltzmann equation at a constant relaxation time, on HSE06's bands with spin–orbit coupling, as our own script fitted them to its levels and r²SCAN's", "program": "The DFT code and BoltzTraP2 26.3.1", "known_error": "In our tests on five undoped semimetals at 300 K, it had the wrong sign in two, and missed the measured coefficients by 8 to 79 μV/K, while it gave another, Fe₂VAl, a false gap of about 1 eV. In later tests with the DFT code on ScAs and WSi₂, whose bands overlap by over 1 eV, it had the right signs, and missed their small coefficients by up to 7 μV/K. In our tests on 16 doped crystals with gaps under 1 eV in r²SCAN, it missed 66 measured coefficients by 20 μV/K in the median, and nine in ten by under 70. Our checks add no k-points between the lines that a note describes, so a value can occasionally be off by several times what they show, above all where many bands cross near an edge, as in a supercell."}, "notes": ["Each mass is that of one parabolic band with as many electrons and the same conductivity or Seebeck coefficient. Those are of the electrons alone, and count the undoped crystal's own among them.", "While one sign of carrier conducts, the coefficient depends on how the relaxation time changes with energy, and not on its length. The second set of values has scattering in proportion to the density of states, which in doped crystals missed measurements by more, nearly always falling short, and sometimes had the wrong sign. Among undoped semimetals it had the measured sign in CoSi, NbP, NbAs, TaAs and ScAs, but on r²SCAN's bands not in Fe₂VAl.", "Doping only moves the Fermi level in the static crystal's bands, which is crude at 10²¹ per cm³. Phonon drag and polarons are left out, and whether the crystal can be so doped or so heated isn't calculated."], "caution": "Some of these results are doubtful; see the notes after them.", "structure": {"cell": {"a": 3.283, "c": 20.191}, "sites": [["Mo", "1a", 0, 0, 0], ["Mo", "1a", 0, 0, 0.3635], ["Mo", "1b", "1/3", "2/3", 0.667], ["Te", "1b", "1/3", "2/3", 0.0941], ["Te", "1b", "1/3", "2/3", 0.9058], ["S", "1a", 0, 0, 0.5917], ["S", "1a", 0, 0, 0.7424], ["S", "1b", "1/3", "2/3", 0.2881], ["S", "1b", "1/3", "2/3", 0.4388]], "relaxed_in": "r²SCAN+rVV10", "starting_structure": "a calculated one from the Alexandria database"}, "values": {"net_doping_per_cm3": [1e+18, 1e+19, 1e+20, 1e+21], "seebeck_coefficient_microvolt_per_K": {"300 K": [4, 4, 5, -20], "600 K": [-2, -3, -5, -32], "900 K": [-10, -10, -13, -38]}, "seebeck_coefficient_with_scattering_by_density_of_states_microvolt_per_K": {"300 K": [-8, -8, -14, -13], "600 K": [-29, -30, -35, -28], "900 K": [-40, -40, -42, -34]}, "seebeck_coefficient_by_axis_microvolt_per_K": {"a": {"300 K": [4, 4, 5, -20], "600 K": [-2, -3, -5, -32], "900 K": [-10, -10, -13, -38]}, "c": {"300 K": [null, null, null, null], "600 K": [null, null, null, null], "900 K": [null, null, null, null]}}, "conductivity_over_relaxation_time_1e18_per_ohm_m_s": {"300 K": [31, 31, 31, 39], "600 K": [31, 31, 31, 40], "900 K": [33, 33, 33, 41]}, "conductivity_over_relaxation_time_by_axis_1e18_per_ohm_m_s": {"a": {"300 K": [47, 47, 46, 58], "600 K": [47, 47, 47, 60], "900 K": [49, 49, 50, 62]}, "c": {"300 K": [null, null, null, null], "600 K": [null, null, null, null], "900 K": [null, null, null, null]}}, "undoped_seebeck_coefficient_microvolt_per_K": {"300 K": 4, "600 K": -2, "900 K": -10}, "undoped_seebeck_coefficient_with_scattering_by_density_of_states_microvolt_per_K": {"300 K": -8, "600 K": -29, "900 K": -40}, "undoped_seebeck_coefficient_by_axis_microvolt_per_K": {"a": {"300 K": 4, "600 K": -2, "900 K": -10}, "c": {"300 K": null, "600 K": null, "900 K": null}}, "undoped_conductivity_over_relaxation_time_1e18_per_ohm_m_s": {"300 K": 31, "600 K": 31, "900 K": 33}, "undoped_conductivity_over_relaxation_time_by_axis_1e18_per_ohm_m_s": {"a": {"300 K": 47, "600 K": 47, "900 K": 49}, "c": {"300 K": null, "600 K": null, "900 K": null}}, "undoped_carriers_of_each_sign_per_cm3": {"300 K": 3.3e+20, "600 K": 3.6e+20, "900 K": 4.3e+20}, "fermi_level_above_the_conduction_band_bottom_eV": {"300 K": [0.12, 0.12, 0.13, 0.31], "600 K": [0.12, 0.12, 0.14, 0.31], "900 K": [0.13, 0.13, 0.14, 0.31]}, "conductivity_mass_in_electron_masses": {"300 K": [0.57, 0.57, 0.58, 0.72], "600 K": [0.61, 0.61, 0.62, 0.74], "900 K": [0.66, 0.66, 0.66, 0.78]}, "seebeck_mass_in_electron_masses": {"300 K": [0.97, 0.96, 0.93, 0.7], "600 K": [0.9, 0.9, 0.88, 0.72], "900 K": [0.84, 0.84, 0.83, 0.71]}, "highest_power_factor_over_relaxation_time_1e10_W_per_m_K2_s": {"300 K": 1.6, "600 K": 4.1, "900 K": 6.1}, "doping_at_that_power_factor_per_cm3": {"300 K": 1e+21, "600 K": 1e+21, "900 K": 1e+21}, "seebeck_coefficient_at_that_power_factor_microvolt_per_K": {"300 K": -20, "600 K": -32, "900 K": -38}, "overlap_of_these_bands_eV": 0.19}, "ground_state": {"method": "r²SCAN+rVV10", "program": "dft", "energy_above_hull_meV_per_atom": 84, "magnetic_order": "none"}, "notes_on_the_results": {"notes": ["The bands are r²SCAN's, corrected by a fit to HSE06's own levels at 51 k-points. Near the edges the fit misses a point that is left out of it by about 14 meV, on average.", "The bands have an overlap of 0.19 eV. A narrow gap or an overlap can change much with the method, and these results with it. HSE06 was made self-consistent on a thin k-mesh, which can widen a narrow gap by about 0.05 eV.", "The sums count the calculated bands' states within 1.2 eV of the band edges, with BoltzTraP2's limit on the Fermi function's argument (fd._FD_XMAX) set to 60. For the second set, our script finds the mean squared velocity at each energy in bins of 0.005 meV, on up to eight randomly shifted k-meshes.", "BoltzTraP2 interpolated the bands from 659 k-points that symmetry leaves distinct, and misses further points near the edges by about 4 meV. The crystal's lattice planes lie up to 20.2 Å apart, so each k-point near a band edge was put on a line of 16 across the zone, at right angles to those planes. As a check, the sums were repeated with lines of half as many, and with a Fourier series that is smoother from one line to the next, and on a coarser mesh of the interpolated bands, each time with other random shifts. That changes the given tables of Seebeck coefficients and conductivities by 5% or less, with a coefficient's size taken as at least 86 μV/K and at most 500. Any that it changes by over 5%, or doesn't give, is null, as is an axis's coefficient wherever its conductivity is. So is any mass or power factor that rests on one, or itself changes by over 10%, or whose best doping isn't settled. The values along an axis are null wherever it conducts under 2% as well as the best, since the fit's errors of a few meV can exceed the bands' own dispersion along it.", "If the real crystal has a gap, even HSE06 may leave it too narrow or closed, since the structure was relaxed without one, which can move the bonds that set it.", "The undoped crystal's own electrons and holes change the coefficient by 10 μV/K or more up to 10²⁰ per cm³ at 300 K, up to 10²¹ at 600 K and up to 10²¹ at 900 K, and the second set's often at heavier doping and lower temperature too. Those values, of which some even have their sign reversed, hang on the overlap, and on giving electrons and holes the same relaxation time.", "The undoped values hang on the overlap, and the coefficient above all on the assumption that electrons and holes have the same relaxation time. At 300 K the two sets disagree even in its sign, so the bands alone don't settle it.", "The values without an axis are for grains of all orientations side by side. It can conduct under 5% as well along c as it does at best, so the coefficient there is of little use, and a few carriers of the other sign can set it.", "The highest power factor is sought among the dopings of 10¹⁷ to 10²¹ per cm³ that give the coefficient the carriers' own sign, and leave the Fermi level within 0.5 eV of the overlap. At 300, 600 and 900 K it is still rising at one of those limits. At 300, 600 and 900 K its coefficient is under 100 μV/K in size, so the carriers' own conduction of heat would leave a poor thermoelectric.", "The remaining notes are on the crystal's structure and ground state.", "The ground state's bands, in r²SCAN+rVV10, touch or overlap only slightly, and that functional can close a real gap."]}, "run_times": {"this_property": ["r²SCAN single point, 3 runs (9 atoms): from 15 s (98 k-points) to 32 s (450 k-points) on 4 vCPUs (Intel Xeon), summing to 63 s.", "r²SCAN single point with band energies, 2 runs (9 atoms, 288 k-points): 10 s (bands at 172 k-points) and 25 s (bands at 481 k-points) on 16 vCPUs (Intel Xeon).", "r²SCAN single point with band energies, 2 runs (9 atoms, 288 k-points): 19 s (bands at 11 k-points) and 25 s (bands at 54 k-points) on 4 vCPUs (Intel Xeon).", "r²SCAN+SOC single point with band energies, 6 runs (9 atoms, 338 k-points): from 23 s (bands at 8 k-points) to 60 s (bands at 83 k-points) on 16 vCPUs (Intel Xeon), summing to 4.0 min.", "Gaussian-process model of a hybrid's correction to the bands, 4 runs: 1 to 2 s each on 4 vCPUs (AMD EPYC), summing to 6 s.", "HSE06+SOC single point with band energies, 3 runs (9 atoms, 25 k-points, light settings): from 4.0 min (bands at 14 k-points) to 7.7 min (bands at 18 k-points) on 16 vCPUs (Intel Xeon), summing to 17 min.", "r²SCAN+SOC single point with band energies, 4 runs (9 atoms, 338 k-points): from 41 s (bands at 104 k-points) to 71 s (bands at 105 k-points) on 16 vCPUs (Intel Xeon), summing to 3.8 min.", "BoltzTraP2, band interpolation and Boltzmann transport, 4 runs (9 atoms, 16 bands): from 34 s (335 irreducible k-points) to 2.6 min (659 irreducible k-points) on 4 vCPUs (Intel Xeon), summing to 6.2 min.", "Together these used 7.3 vCPU-hours."]}}